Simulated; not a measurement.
{"series": "the band offsets of monoclinic HfO₂(001) on amorphous SiO₂ and of stacks of the same bonding, by the share of Zr among Hf and Zr", "what_changes": "the share of Zr among Hf and Zr", "about": "These values are gathered from the members' own records, and the series may have further members that aren't given here. A pair of members is compared in the methods that have both. The methods disagree on it if two put it in opposite orders, each by more than any stated margin, and it's otherwise too close to tell if one is within that margin. Signs are counted likewise. A percentage is null where the mean size is within the margin. Agreement between methods doesn't show that they're right.", "quantities": [{"quantity": "the barrier for holes at interface 1, in eV", "methods_and_checks": ["Plane-wave PAW DFT, with waves that fade out about a cutoff of 510 eV and end at 561, the one k-point (¼, ¼, ¼) and 0.01 eV of Gaussian smearing. The meta-GGA r²SCAN and the screened hybrid HSE06 each relaxed all the atoms, at a fixed lattice. A layer's band edges are calculated apart, in the same functional on a k-mesh, and lined up by the potential at its inner atoms. They are the bulk material's, and lack a thin layer's confinement, though a monolayer's are those of the lone sheet. A crystal's have r²SCAN's shift from spin–orbit coupling, which nothing else has, and a glass's lie in the tails of its bands. Against 36 measured valence offsets at insulators, HSE06 was 0.73 eV off on average (36% of their size), mostly too low. That missed our marks, but beat predicting no change between like cases. Against 21 measured barriers for electrons, counted from either edge of the channel, HSE06 was 0.62 eV off on average (19% of their size). That missed our marks, but beat predicting no change between like cases. Laboratories differ by over 1 eV on several of these pairs, and many samples have an interlayer that these stacks lack."], "members": [{"member": "0% (from monoclinic HfO₂ into amorphous SiO₂)", "note": "This stack's HSE06 barrier for holes from monoclinic HfO₂ into amorphous SiO₂, as a mean over its interfaces, is 0.44 eV (43%) under the median of 2 laboratories' measurements.", "HSE06": 0.54, "HISS": 0.62, "TASK": 0.47, "r²SCAN": 0.45}, {"member": "100% (from monoclinic ZrO₂ into amorphous SiO₂)", "HSE06": 0.53, "HISS": 0.62, "TASK": 0.45, "r²SCAN": 0.39}], "agreement": {"margin": 0.05, "HISS against HSE06": {"on_each_member's_sign": {"agree": 2, "disagree": 0}, "on_each_pair's_order": {"agree": 0, "disagree": 0, "too_close_to_tell": 1}, "mean_difference": 0.085, "mean_absolute_difference_as_percent_of_the_mean_size": 15.9, "mean_absolute_difference_in_changes_between_members_as_percent_of_their_mean_size": null}, "TASK against HSE06": {"on_each_member's_sign": {"agree": 2, "disagree": 0}, "on_each_pair's_order": {"agree": 0, "disagree": 0, "too_close_to_tell": 1}, "mean_difference": -0.075, "mean_absolute_difference_as_percent_of_the_mean_size": 14.0, "mean_absolute_difference_in_changes_between_members_as_percent_of_their_mean_size": null}, "r²SCAN against HSE06": {"on_each_member's_sign": {"agree": 2, "disagree": 0}, "on_each_pair's_order": {"agree": 0, "disagree": 0, "too_close_to_tell": 1}, "mean_difference": -0.115, "mean_absolute_difference_as_percent_of_the_mean_size": 21.5, "mean_absolute_difference_in_changes_between_members_as_percent_of_their_mean_size": null}}}, {"quantity": "the barrier for electrons at interface 1, in eV", "methods_and_checks": ["Plane-wave PAW DFT, with waves that fade out about a cutoff of 510 eV and end at 561, the one k-point (¼, ¼, ¼) and 0.01 eV of Gaussian smearing. The meta-GGA r²SCAN and the screened hybrid HSE06 each relaxed all the atoms, at a fixed lattice. A layer's band edges are calculated apart, in the same functional on a k-mesh, and lined up by the potential at its inner atoms. They are the bulk material's, and lack a thin layer's confinement, though a monolayer's are those of the lone sheet. A crystal's have r²SCAN's shift from spin–orbit coupling, which nothing else has, and a glass's lie in the tails of its bands. Against 36 measured valence offsets at insulators, HSE06 was 0.73 eV off on average (36% of their size), mostly too low. That missed our marks, but beat predicting no change between like cases. Against 21 measured barriers for electrons, counted from either edge of the channel, HSE06 was 0.62 eV off on average (19% of their size). That missed our marks, but beat predicting no change between like cases. Laboratories differ by over 1 eV on several of these pairs, and many samples have an interlayer that these stacks lack."], "members": [{"member": "0% (from monoclinic HfO₂ into amorphous SiO₂)", "HSE06": 1.25, "HISS": 1.41, "TASK": 2.52, "r²SCAN": 1.33}, {"member": "100% (from monoclinic ZrO₂ into amorphous SiO₂)", "HSE06": 1.73, "HISS": 1.89, "TASK": 3.14, "r²SCAN": 1.82}], "agreement": {"margin": 0.05, "HISS against HSE06": {"on_each_member's_sign": {"agree": 2, "disagree": 0}, "on_each_pair's_order": {"agree": 1, "disagree": 0}, "mean_difference": 0.16, "mean_absolute_difference_as_percent_of_the_mean_size": 10.7, "mean_absolute_difference_in_changes_between_members_as_percent_of_their_mean_size": 0.0}, "TASK against HSE06": {"on_each_member's_sign": {"agree": 2, "disagree": 0}, "on_each_pair's_order": {"agree": 1, "disagree": 0}, "mean_difference": 1.34, "mean_absolute_difference_as_percent_of_the_mean_size": 89.9, "mean_absolute_difference_in_changes_between_members_as_percent_of_their_mean_size": 29.2}, "r²SCAN against HSE06": {"on_each_member's_sign": {"agree": 2, "disagree": 0}, "on_each_pair's_order": {"agree": 1, "disagree": 0}, "mean_difference": 0.085, "mean_absolute_difference_as_percent_of_the_mean_size": 5.7, "mean_absolute_difference_in_changes_between_members_as_percent_of_their_mean_size": 2.1}}}, {"quantity": "the barrier for holes at interface 2, in eV", "methods_and_checks": ["Plane-wave PAW DFT, with waves that fade out about a cutoff of 510 eV and end at 561, the one k-point (¼, ¼, ¼) and 0.01 eV of Gaussian smearing. The meta-GGA r²SCAN and the screened hybrid HSE06 each relaxed all the atoms, at a fixed lattice. A layer's band edges are calculated apart, in the same functional on a k-mesh, and lined up by the potential at its inner atoms. They are the bulk material's, and lack a thin layer's confinement, though a monolayer's are those of the lone sheet. A crystal's have r²SCAN's shift from spin–orbit coupling, which nothing else has, and a glass's lie in the tails of its bands. Against 36 measured valence offsets at insulators, HSE06 was 0.73 eV off on average (36% of their size), mostly too low. That missed our marks, but beat predicting no change between like cases. Against 21 measured barriers for electrons, counted from either edge of the channel, HSE06 was 0.62 eV off on average (19% of their size). That missed our marks, but beat predicting no change between like cases. Laboratories differ by over 1 eV on several of these pairs, and many samples have an interlayer that these stacks lack."], "members": [{"member": "0% (from monoclinic HfO₂ into amorphous SiO₂)", "note": "This stack's HSE06 barrier for holes from monoclinic HfO₂ into amorphous SiO₂, as a mean over its interfaces, is 0.44 eV (43%) under the median of 2 laboratories' measurements.", "HSE06": 0.61, "HISS": 0.67, "TASK": 0.54, "r²SCAN": 0.5}, {"member": "100% (from monoclinic ZrO₂ into amorphous SiO₂)", "HSE06": 0.63, "HISS": 0.69, "TASK": 0.54, "r²SCAN": 0.47}], "agreement": {"margin": 0.05, "HISS against HSE06": {"on_each_member's_sign": {"agree": 2, "disagree": 0}, "on_each_pair's_order": {"agree": 0, "disagree": 0, "too_close_to_tell": 1}, "mean_difference": 0.06, "mean_absolute_difference_as_percent_of_the_mean_size": 9.7, "mean_absolute_difference_in_changes_between_members_as_percent_of_their_mean_size": null}, "TASK against HSE06": {"on_each_member's_sign": {"agree": 2, "disagree": 0}, "on_each_pair's_order": {"agree": 0, "disagree": 0, "too_close_to_tell": 1}, "mean_difference": -0.08, "mean_absolute_difference_as_percent_of_the_mean_size": 12.9, "mean_absolute_difference_in_changes_between_members_as_percent_of_their_mean_size": null}, "r²SCAN against HSE06": {"on_each_member's_sign": {"agree": 2, "disagree": 0}, "on_each_pair's_order": {"agree": 0, "disagree": 0, "too_close_to_tell": 1}, "mean_difference": -0.135, "mean_absolute_difference_as_percent_of_the_mean_size": 21.8, "mean_absolute_difference_in_changes_between_members_as_percent_of_their_mean_size": null}}}, {"quantity": "the barrier for electrons at interface 2, in eV", "methods_and_checks": ["Plane-wave PAW DFT, with waves that fade out about a cutoff of 510 eV and end at 561, the one k-point (¼, ¼, ¼) and 0.01 eV of Gaussian smearing. The meta-GGA r²SCAN and the screened hybrid HSE06 each relaxed all the atoms, at a fixed lattice. A layer's band edges are calculated apart, in the same functional on a k-mesh, and lined up by the potential at its inner atoms. They are the bulk material's, and lack a thin layer's confinement, though a monolayer's are those of the lone sheet. A crystal's have r²SCAN's shift from spin–orbit coupling, which nothing else has, and a glass's lie in the tails of its bands. Against 36 measured valence offsets at insulators, HSE06 was 0.73 eV off on average (36% of their size), mostly too low. That missed our marks, but beat predicting no change between like cases. Against 21 measured barriers for electrons, counted from either edge of the channel, HSE06 was 0.62 eV off on average (19% of their size). That missed our marks, but beat predicting no change between like cases. Laboratories differ by over 1 eV on several of these pairs, and many samples have an interlayer that these stacks lack."], "members": [{"member": "0% (from monoclinic HfO₂ into amorphous SiO₂)", "HSE06": 1.18, "HISS": 1.36, "TASK": 2.44, "r²SCAN": 1.28}, {"member": "100% (from monoclinic ZrO₂ into amorphous SiO₂)", "HSE06": 1.64, "HISS": 1.82, "TASK": 3.04, "r²SCAN": 1.74}], "agreement": {"margin": 0.05, "HISS against HSE06": {"on_each_member's_sign": {"agree": 2, "disagree": 0}, "on_each_pair's_order": {"agree": 1, "disagree": 0}, "mean_difference": 0.18, "mean_absolute_difference_as_percent_of_the_mean_size": 12.8, "mean_absolute_difference_in_changes_between_members_as_percent_of_their_mean_size": 0.0}, "TASK against HSE06": {"on_each_member's_sign": {"agree": 2, "disagree": 0}, "on_each_pair's_order": {"agree": 1, "disagree": 0}, "mean_difference": 1.33, "mean_absolute_difference_as_percent_of_the_mean_size": 94.3, "mean_absolute_difference_in_changes_between_members_as_percent_of_their_mean_size": 30.4}, "r²SCAN against HSE06": {"on_each_member's_sign": {"agree": 2, "disagree": 0}, "on_each_pair's_order": {"agree": 1, "disagree": 0}, "mean_difference": 0.1, "mean_absolute_difference_as_percent_of_the_mean_size": 7.1, "mean_absolute_difference_in_changes_between_members_as_percent_of_their_mean_size": 0.0}}}]}